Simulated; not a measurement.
{"material": "SrHf₀.₇₅Ti₀.₂₅O₃/BaZrO₃ on LaInO₃(001)", "family": "junctions of perovskite oxides", "design": {"substrate": "LaInO3", "face": "001", "first": "SrHf0.75Ti0.25O3", "second": "BaZrO3"}, "junction": "SrHf₀.₇₅Ti₀.₂₅O₃/BaZrO₃ on LaInO₃(001)", "structure": "perovskite", "substrate": "LaInO₃", "face": "(001)", "method": {"program": "dft", "version": "0.2.0 for most permittivities and relaxations of superlattices", "settings": "PAW at 520 eV. Each layer is relaxed in r²SCAN as a strained bulk crystal. Its band edges are those of a dielectric-dependent hybrid, which is PBE0 with its share of exact exchange set once to the inverse of the layer's electronic permittivity in r²SCAN. r²SCAN adds the shifts from a finer k-mesh and from spin–orbit coupling. The potentials at the atoms of an r²SCAN superlattice line up the two layers, whose middles are held while the interfaces relax, and the barriers are the mean of its two interfaces'."}, "check_against_measurements": {"summary": "The barrier for holes was compared with five measured junctions (Schafranek et al., 2011; Treske et al., 2015; Baniecki et al., 2017; Kim et al., 2019; Hoffmann et al., 2026), which are too few for a verdict. Two of the five are photoemission values that their authors think 0.3 and 0.4 eV too small, and two more junctions were left out since laboratories disagree. Its mean error was 0.58 eV in a value, more than the measured values' mean size of 0.34 eV, and 0.43 eV in a change between two junctions, which beats predicting no change (0.73 eV) only through one of the five. Two barriers calculated as 1.1 eV were measured as 0.16 and 0.30 eV, and one calculated as −0.54 eV as 0.15 eV. HSE06, which hadn't been chosen beforehand, did better on the same five, with 0.37 eV in a value and 0.16 eV in a change. The barrier for electrons did worse than predicting no change, with a mean error of 1.2 eV on six junctions, whose values were derived from valence offsets and gaps, or from tunnelling fits that their authors call underestimates (Kim et al., 2017 and 2019; Cho et al., 2021). Alloys and the gaps are unchecked.", "properties": {"barrier for holes": {"bar": "missed, with too few cases, an error in a change of 0.43 eV, against a bar of 0.35 and 0.73 for predicting no change, and an error in a value of 0.58 eV, against a bar of 0.17", "least_change_taken_as_resolved": "0.75 eV"}}, "failed": {"barrier for electrons": "an error in a change of 0.83 eV, against a bar of 0.13 and 0.27 for predicting no change"}}, "warnings": "An alloy is one small ordered cell, the interfaces are undoped, and the atoms don't vibrate. Whether a layer could be grown, or would relax its strain, separate or take another structure, is untested. Each bulk layer keeps a centre of inversion, so a ferroelectric is calculated unpolarised. The superlattice's free planes can polarise. In five junctions with a titanate, barring their moves in the plane changed the r²SCAN line-up by up to 0.05 eV. Relaxed in the DFT code's r²SCAN, eleven alloys' lattice constants lay from 0.1% below to 0.8% above the interpolated ones, so an alloy's strains can be out by that much. Two B cations in equal amounts are in rock-salt order, whose gap may be far from a random alloy's. The layers share an AO plane at one interface and a BO₂ plane at the other, and the barriers are the mean of the two. Those planes leave no charge even where the cations' valences differ, so any electron gas is left out.", "definitions": "The barrier for electrons is the second layer's conduction edge less the first's, and that for holes is the first's valence edge less the second's. Of the four methods, the last is the result, and the only one that the check against measurements speaks of. The substrate only sets the lattice in the plane. Strain is positive under tension, against a lattice that in an alloy is interpolated linearly between calculated ones.", "barriers_from_the_first_layer_into_the_second_eV": {"r²SCAN": {"electrons": 0.623, "holes": 0.13}, "HSE06": {"electrons": 0.423, "holes": 0.162}, "dielectric-dependent hybrid": {"electrons": 0.418, "holes": 0.139}, "that hybrid with spin–orbit coupling": {"electrons": 0.396, "holes": 0.137}}, "calculated_alignment": "straddling (type I)", "layers": [{"material": "SrHf₀.₇₅Ti₀.₂₅O₃", "is_an_ordered_model_of_an_alloy": true, "strains_along_the_cell_vectors_in_the_plane_percent": [2.15, 2.15], "principal_strains_in_the_plane_percent": [2.15, 2.15], "strain_along_the_growth_percent": -1.14, "mean_bonds_A": {"Hf–O": 2.091, "Ti–O": 2.008}, "mean_B_O_B_angles_degrees": {"in the plane": 162.9, "across the plane": 158.6}, "electronic_permittivity_r2scan": 4.42, "share_of_exact_exchange": 0.226, "orbitals_of_the_edges_r2scan": {"valence": {"O 2p": 0.998}, "conduction": {"O 2p": 0.029, "Hf 5d": 0.191, "Ti 3d": 0.776}}, "gap_eV": {"r²SCAN": 3.066, "HSE06": 4.208, "dielectric-dependent hybrid": 4.734, "that hybrid with spin–orbit coupling": 4.733}, "structure_before_relaxing_A": {"symbols": ["O", "O", "O", "O", "O", "O", "O", "O", "O", "O", "O", "O", "Hf", "Hf", "Hf", "Ti", "Sr", "Sr", "Sr", "Sr"], "cell": [[5.839, 0.0, 0.0], [0.0, 5.839, 0.0], [0.0, 0.0, 7.980403]], "positions": [[1.313775, 1.605725, -0.199526], [4.233275, 1.313775, 0.199526], [1.605725, 4.525225, -0.199526], [4.525225, 4.233275, 0.199526], [0.291927, 0.0, 1.995101], [2.627573, 2.9195, 1.995101], [1.313775, 1.605725, 4.189728], [4.233275, 1.313775, 3.790676], [1.605725, 4.525225, 4.189728], [4.525225, 4.233275, 3.790676], [-0.291927, 0.0, 5.985302], [3.211427, 2.9195, 5.985302], [0.0, 0.0, 0.0], [2.9195, 2.9195, 0.0], [0.0, 0.0, 3.990202], [2.9195, 2.9195, 3.990202], [2.9195, 0.0, 1.995101], [0.0, 2.9195, 1.995101], [2.9195, 0.0, 5.985302], [0.0, 2.9195, 5.985302]]}, "structure_after_relaxing_A": {"symbols": ["O", "O", "O", "O", "O", "O", "O", "O", "O", "O", "O", "O", "Hf", "Hf", "Hf", "Ti", "Sr", "Sr", "Sr", "Sr"], "cell": [[5.839, 0.0, 0.0], [-0.0, 5.839, 0.0], [-0.0032, -0.003959, 7.991215]], "positions": [[1.286229, 1.631597, 7.707441], [4.204216, 1.288591, 0.254807], [1.631583, 4.546449, 7.736408], [4.549571, 4.203443, 0.283774], [0.392998, 0.080794, 2.004555], [2.569479, 2.951741, 2.069306], [1.435395, 1.549626, 4.252087], [4.287843, 1.432587, 3.762188], [1.547957, 4.402453, 4.229027], [4.400404, 4.285415, 3.739128], [5.442801, -0.084753, 5.98666], [3.266321, 2.8833, 5.921909], [-0.0, 0.0, 0.0], [2.9195, 2.9195, 0.0], [-0.0016, -0.00198, 3.995608], [2.9179, 2.91752, 3.995608], [2.933505, -0.102312, 2.049342], [-0.019893, 2.825234, 2.05298], [2.902294, 0.098353, 5.941873], [0.016693, 3.009806, 5.938235]]}}, {"material": "BaZrO₃", "is_an_ordered_model_of_an_alloy": false, "strains_along_the_cell_vectors_in_the_plane_percent": [-1.82, -1.82], "principal_strains_in_the_plane_percent": [-1.82, -1.82], "strain_along_the_growth_percent": 1.19, "mean_bonds_A": {"Zr–O": 2.093}, "mean_B_O_B_angles_degrees": {"in the plane": 167.8, "across the plane": 180.0}, "electronic_permittivity_r2scan": 4.5, "share_of_exact_exchange": 0.222, "orbitals_of_the_edges_r2scan": {"valence": {"O 2p": 0.99}, "conduction": {"O 2p": 0.009, "Zr 4d": 0.991}}, "gap_eV": {"r²SCAN": 3.818, "HSE06": 4.793, "dielectric-dependent hybrid": 5.291, "that hybrid with spin–orbit coupling": 5.265}, "structure_before_relaxing_A": {"symbols": ["O", "O", "O", "O", "O", "O", "O", "O", "O", "O", "O", "O", "Zr", "Zr", "Zr", "Zr", "Ba", "Ba", "Ba", "Ba"], "cell": [[5.839, 0.0, 0.0], [0.0, 5.839, 0.0], [0.0, 0.0, 8.50299]], "positions": [[1.313775, 1.605725, -0.212583], [4.233275, 1.313775, 0.212583], [1.605725, 4.525225, -0.212583], [4.525225, 4.233275, 0.212583], [0.291939, 0.0, 2.125748], [2.627561, 2.9195, 2.125748], [1.605725, 1.313775, 4.464078], [4.525225, 1.605725, 4.038912], [1.313775, 4.233275, 4.464078], [4.233275, 4.525225, 4.038912], [-0.291939, 0.0, 6.377243], [3.211439, 2.9195, 6.377243], [0.0, 0.0, 0.0], [2.9195, 2.9195, 0.0], [0.0, 0.0, 4.251495], [2.9195, 2.9195, 4.251495], [2.9195, 0.0, 2.125748], [0.0, 2.9195, 2.125748], [2.9195, 0.0, 6.377243], [0.0, 2.9195, 6.377243]]}, "structure_after_relaxing_A": {"symbols": ["O", "O", "O", "O", "O", "O", "O", "O", "O", "O", "O", "O", "Zr", "Zr", "Zr", "Zr", "Ba", "Ba", "Ba", "Ba"], "cell": [[5.839, 0.0, 0.0], [0.0, 5.839, 0.0], [0.0, 4.6e-05, 8.510154]], "positions": [[1.30317, 1.616388, 8.51029], [4.22267, 1.303158, -0.000137], [1.61633, 4.535888, 8.51029], [4.53583, 4.222658, -0.000137], [-3e-05, 1.1e-05, 2.127538], [2.91953, 2.919511, 2.127538], [1.61633, 1.303181, 4.25494], [4.53583, 1.616365, 4.255214], [1.30317, 4.222681, 4.25494], [4.22267, 4.535865, 4.255214], [5.83903, 3.4e-05, 6.382615], [2.91947, 2.919534, 6.382615], [0.0, -0.0, 0.0], [2.9195, 2.9195, 0.0], [-0.0, 2.3e-05, 4.255077], [2.9195, 2.919523, 4.255077], [2.919559, 1.1e-05, 2.127538], [-5.9e-05, 2.919511, 2.127538], [2.919441, 3.4e-05, 6.382615], [5.9e-05, 2.919534, 6.382615]]}}], "superlattice": {"thicknesses_A": {"BaZrO₃": 23.4, "SrHf₀.₇₅Ti₀.₂₅O₃": 26.0}, "atoms_held": [1, 3, 6, 8, 11, 14, 17, 20, 23, 26, 29, 31, 34, 36, 39, 42, 45, 48, 51, 53, 56, 59, 63, 66, 70, 73, 76, 79, 82, 85, 89, 92, 95, 98, 102, 105, 108, 111, 115, 118], "structure_before_relaxing_A": {"symbols": ["O", "O", "O", "O", "O", "O", "O", "O", "O", "O", "O", "O", "O", "O", "O", "O", "O", "O", "O", "O", "O", "O", "O", "O", "O", "O", "O", "O", "O", "O", "O", "O", "O", "Zr", "Zr", "Zr", "Zr", "Zr", "Zr", "Zr", "Zr", "Zr", "Zr", "Zr", "Ba", "Ba", "Ba", "Ba", "Ba", "Ba", "Ba", "Ba", "Ba", "Ba", "Ba", "O", "O", "O", "O", "O", "O", "O", "O", "O", "O", "O", "O", "O", "O", "O", "O", "O", "O", "O", "O", "O", "O", "O", "O", "O", "O", "O", "O", "O", "O", "O", "O", "O", "O", "O", "O", "O", "O", "O", "Hf", "Hf", "Hf", "Hf", "Hf", "Hf", "Hf", "Hf", "Hf", "Hf", "Ti", "Ti", "Ti", "Sr", "Sr", "Sr", "Sr", "Sr", "Sr", "Sr", "Sr", "Sr", "Sr", "Sr", "Sr", "Sr"], "cell": [[5.839, 0.0, 0.0], [0.0, 5.839, 0.0], [-0.0104, -0.01274, 49.374372]], "positions": [[1.30317, 1.616342, 0.000136], [1.30317, 1.616388, 8.51029], [1.30317, 1.616434, 17.020444], [4.22267, 1.303204, 8.510017], [4.22267, 1.30325, 17.020171], [1.61633, 4.535842, 0.000136], [1.61633, 4.535888, 8.51029], [1.61633, 4.535934, 17.020444], [4.53583, 4.222704, 8.510017], [4.53583, 4.22275, 17.020171], [-3e-05, 1.1e-05, 2.127538], [-3e-05, 5.7e-05, 10.637692], [-3e-05, 0.000103, 19.147846], [2.91953, 2.919511, 2.127538], [2.91953, 2.919557, 10.637692], [2.91953, 2.919603, 19.147846], [1.61633, 1.303181, 4.25494], [1.61633, 1.303227, 12.765094], [1.61633, 1.303273, 21.275248], [4.53583, 1.616365, 4.255214], [4.53583, 1.616411, 12.765368], [4.53583, 1.616457, 21.275522], [1.30317, 4.222681, 4.25494], [1.30317, 4.222727, 12.765094], [1.30317, 4.222773, 21.275248], [4.22267, 4.535865, 4.255214], [4.22267, 4.535911, 12.765368], [4.22267, 4.535957, 21.275522], [3e-05, 3.4e-05, 6.382615], [3e-05, 8e-05, 14.892769], [2.91947, 2.919534, 6.382615], [2.91947, 2.91958, 14.892769], [2.91947, 2.919626, 23.402923], [0.0, 0.0, 0.0], [0.0, 4.6e-05, 8.510154], [0.0, 9.2e-05, 17.020308], [2.9195, 2.919546, 8.510154], [2.9195, 2.919592, 17.020308], [0.0, 2.3e-05, 4.255077], [0.0, 6.9e-05, 12.765231], [0.0, 0.000115, 21.275385], [2.9195, 2.919523, 4.255077], [2.9195, 2.919569, 12.765231], [2.9195, 2.919615, 21.275385], [2.919559, 1.1e-05, 2.127538], [2.919559, 5.7e-05, 10.637692], [2.919559, 0.000103, 19.147846], [-5.9e-05, 2.919511, 2.127538], [-5.9e-05, 2.919557, 10.637692], [-5.9e-05, 2.919603, 19.147846], [2.919441, 3.4e-05, 6.382615], [2.919441, 8e-05, 14.892769], [5.9e-05, 2.919534, 6.382615], [5.9e-05, 2.91958, 14.892769], [5.9e-05, 2.919626, 23.402923], [1.288629, 1.634693, 25.116953], [1.285429, 1.630734, 33.108168], [1.282229, 1.626775, 41.099383], [4.203416, 1.287728, 25.655534], [4.200216, 1.283769, 33.646749], [4.197016, 1.27981, 41.637964], [4.204216, 1.288591, 0.254807], [1.633983, 4.549545, 25.14592], [1.630783, 4.545586, 33.137135], [1.627583, 4.541627, 41.12835], [4.548771, 4.20258, 25.684501], [4.545571, 4.198621, 33.675716], [4.542371, 4.194662, 41.666931], [4.549571, 4.203443, 0.283774], [0.392198, 0.079931, 27.405282], [0.388998, 0.075972, 35.396497], [0.385798, 0.072013, 43.387712], [2.568679, 2.950878, 27.470033], [2.565479, 2.946919, 35.461248], [2.562279, 2.94296, 43.452463], [1.434595, 1.548763, 29.652814], [1.431395, 1.544804, 37.644029], [1.428195, 1.540845, 45.635244], [4.287043, 1.431724, 29.162915], [4.283843, 1.427765, 37.15413], [4.280643, 1.423806, 45.145345], [1.547157, 4.40159, 29.629754], [1.543957, 4.397631, 37.620969], [1.540757, 4.393672, 45.612184], [4.399604, 4.284552, 29.139855], [4.396404, 4.280593, 37.13107], [4.393204, 4.276634, 45.122285], [5.445201, 5.757343, 23.396172], [5.442001, 5.753384, 31.387387], [5.438801, 5.749425, 39.378602], [5.435601, 5.745466, 47.369817], [3.265521, 2.882437, 31.322636], [3.262321, 2.878478, 39.313851], [3.259121, 2.874519, 47.305066], [-0.0008, -0.000863, 25.400727], [-0.004, -0.004822, 33.391942], [-0.0072, -0.008781, 41.383157], [2.9187, 2.918637, 25.400727], [2.9155, 2.914678, 33.391942], [2.9123, 2.910719, 41.383157], [2.9195, 2.9195, -0.0], [-0.0024, -0.002843, 29.396335], [-0.0056, -0.006802, 37.38755], [-0.0088, -0.010761, 45.378765], [2.9171, 2.916657, 29.396335], [2.9139, 2.912698, 37.38755], [2.9107, 2.908739, 45.378765], [2.932705, 5.735825, 27.450069], [2.929505, 5.731866, 35.441284], [2.926305, 5.727907, 43.432499], [5.818307, 2.824371, 27.453707], [5.815107, 2.820412, 35.444922], [5.811907, 2.816453, 43.436137], [2.904694, 0.101449, 23.351385], [2.901494, 0.09749, 31.3426], [2.898294, 0.093531, 39.333815], [2.895094, 0.089572, 47.32503], [0.015893, 3.008943, 31.338962], [0.012693, 3.004984, 39.330177], [0.009493, 3.001025, 47.321392]]}, "structure_after_relaxing_A": {"symbols": ["O", "O", "O", "O", "O", "O", "O", "O", "O", "O", "O", "O", "O", "O", "O", "O", "O", "O", "O", "O", "O", "O", "O", "O", "O", "O", "O", "O", "O", "O", "O", "O", "O", "Zr", "Zr", "Zr", "Zr", "Zr", "Zr", "Zr", "Zr", "Zr", "Zr", "Zr", "Ba", "Ba", "Ba", "Ba", "Ba", "Ba", "Ba", "Ba", "Ba", "Ba", "Ba", "O", "O", "O", "O", "O", "O", "O", "O", "O", "O", "O", "O", "O", "O", "O", "O", "O", "O", "O", "O", "O", "O", "O", "O", "O", "O", "O", "O", "O", "O", "O", "O", "O", "O", "O", "O", "O", "O", "O", "Hf", "Hf", "Hf", "Hf", "Hf", "Hf", "Hf", "Hf", "Hf", "Hf", "Ti", "Ti", "Ti", "Sr", "Sr", "Sr", "Sr", "Sr", "Sr", "Sr", "Sr", "Sr", "Sr", "Sr", "Sr", "Sr"], "cell": [[5.839, 0.0, 0.0], [0.0, 5.839, 0.0], [-0.0104, -0.01274, 49.374372]], "positions": [[1.291674, 1.653167, -0.162668], [1.30317, 1.616388, 8.51029], [1.305503, 1.614253, 17.005543], [4.22267, 1.303204, 8.510017], [4.232183, 1.313928, 17.036946], [1.653623, 4.563746, -0.15345], [1.61633, 4.535888, 8.51029], [1.61501, 4.535832, 16.988591], [4.53583, 4.222704, 8.510017], [4.528988, 4.230064, 17.023413], [0.109016, 0.008431, 2.143089], [-3e-05, 5.7e-05, 10.637692], [0.042086, -0.03221, 19.137867], [2.811638, 2.928276, 2.113516], [2.91953, 2.919557, 10.637692], [2.86256, 2.933045, 19.14111], [1.616678, 1.300329, 4.30368], [1.61633, 1.303227, 12.765094], [1.657928, 1.251744, 21.354969], [4.522515, 1.597853, 4.214679], [4.53583, 1.616411, 12.765368], [4.571684, 1.652037, 21.128293], [1.305688, 4.219498, 4.30414], [1.30317, 4.222727, 12.765094], [1.285688, 4.205655, 21.333369], [4.237721, 4.516827, 4.213966], [4.22267, 4.535911, 12.765368], [4.166876, 4.58171, 21.281131], [-0.023409, 0.001764, 6.386356], [3e-05, 8e-05, 14.892769], [2.944077, 2.921362, 6.380645], [2.91947, 2.91958, 14.892769], [3.061744, 2.77262, 23.363524], [-0.003161, 0.011198, 0.031658], [0.0, 4.6e-05, 8.510154], [0.003888, -0.00026, 17.01296], [2.9195, 2.919546, 8.510154], [2.915518, 2.922456, 17.01676], [0.009946, -0.004471, 4.264869], [-0.0, 6.9e-05, 12.765231], [-0.007669, 0.005501, 21.257861], [2.911749, 2.914673, 4.248132], [2.9195, 2.919569, 12.765231], [2.928384, 2.916221, 21.26996], [2.928363, -0.008692, 2.13631], [2.919559, 5.7e-05, 10.637692], [2.921252, 0.005206, 19.14621], [-0.001434, 2.912125, 2.13713], [-5.9e-05, 2.919557, 10.637692], [0.004904, 2.928521, 19.117236], [2.923933, -0.006606, 6.383319], [2.919441, 8e-05, 14.892769], [-0.003085, 2.913108, 6.3835], [5.9e-05, 2.91958, 14.892769], [0.004164, 2.927466, 23.355085], [1.279204, 1.640458, 25.393594], [1.285429, 1.630734, 33.108168], [1.281543, 1.629939, 41.085126], [4.212563, 1.281925, 25.642668], [4.200216, 1.283769, 33.646749], [4.193966, 1.274169, 41.637945], [4.187393, 1.28583, 0.127718], [1.683649, 4.587121, 25.14539], [1.630783, 4.545586, 33.137135], [1.633396, 4.545394, 41.134122], [4.560609, 4.195839, 25.563461], [4.545571, 4.198621, 33.675716], [4.550018, 4.190288, 41.670699], [4.570432, 4.186541, 0.129469], [0.339956, -0.183263, 27.422162], [0.388998, 0.075972, 35.396497], [0.397482, 0.118027, 43.384475], [2.62041, 3.028454, 27.496524], [2.565479, 2.946919, 35.461248], [2.570432, 2.947533, 43.448224], [1.435103, 1.516402, 29.590253], [1.431395, 1.544804, 37.644029], [1.456228, 1.550326, 45.62249], [4.327997, 1.439112, 29.136379], [4.283843, 1.427765, 37.15413], [4.28297, 1.42919, 45.165994], [1.554407, 4.370075, 29.686754], [1.543957, 4.397631, 37.620969], [1.541367, 4.393669, 45.590252], [4.363133, 4.294208, 29.216236], [4.396404, 4.280593, 37.13107], [4.420414, 4.293477, 45.137246], [5.622212, 5.898774, 23.348305], [5.444493, 5.739603, 31.390649], [5.438801, 5.749425, 39.378602], [5.522405, 5.812017, 47.370704], [3.267815, 2.827288, 31.335388], [3.262321, 2.878478, 39.313851], [3.20429, 2.90631, 47.299594], [0.015605, -0.000938, 25.406955], [-0.004, -0.004822, 33.391942], [-0.004731, -0.012617, 41.38337], [2.912832, 2.928913, 25.441806], [2.9155, 2.914678, 33.391942], [2.911119, 2.902542, 41.380573], [2.935128, 2.929914, -0.007831], [-0.017685, 0.070899, 29.402545], [-0.0056, -0.006802, 37.38755], [-0.016229, -0.062413, 45.368881], [2.924052, 3.032523, 29.419112], [2.9139, 2.912698, 37.38755], [2.861773, 2.842158, 45.377439], [2.89729, 5.828882, 27.452641], [2.929505, 5.731866, 35.441284], [2.927819, 5.690267, 43.436277], [5.839745, 2.943012, 27.472712], [5.815107, 2.820412, 35.444922], [5.795131, 2.787267, 43.437522], [2.963437, 0.053149, 23.33426], [2.899247, 0.148226, 31.345814], [2.898294, 0.093531, 39.333815], [2.928288, 0.02367, 47.334441], [0.012311, 3.036916, 31.350617], [0.012693, 3.004984, 39.330177], [-0.035909, 2.94656, 47.330878]]}}, "run_times": ["r²SCAN relaxation of a strained layer in the DFT code, 4 runs (20 atoms): 30 to 99 s each on 16 vCPUs (AMD EPYC, Intel Xeon).", "r²SCAN bands and permittivity of a strained layer in the DFT code, 2 runs (20 atoms): 112 to 208 s each on 16 vCPUs (AMD EPYC, Intel Xeon).", "r²SCAN, HSE06, dielectric-dependent hybrid and spin–orbit levels of a strained layer in the DFT code, 2 runs (20 atoms): 126 to 256 s each on 16 vCPUs (AMD EPYC, Intel Xeon).", "r²SCAN relaxation of the superlattice (120 atoms): 529 s on 16 vCPUs (Intel Xeon)."]}